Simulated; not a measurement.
{"formula": "MgMn4Sn6", "space_group": "I-42m", "property": "relaxed structure and formation energy", "method": {"name": "r²SCAN", "program": "dft", "known_error": "On magnetic metals in our tests, it missed measured formation enthalpies by 0.08 eV per atom and volumes by 2% on average. Its competing phases and elements may have used any of our builds. Put on one zero, their energies agreed within 0.13 meV per atom in nine of ten, but about one magnetic run in fifty ended in another state."}, "notes": ["A learned potential took the relaxation's first steps, and DFT finished it. No distortion of lower symmetry was looked for, except any that an order of spins or orbitals brings, so the crystal may be unstable against one.", "The values with spin–orbit coupling rest on a further run, with no atom moved and the spins started along c. All the others leave it out.", "The hull is built from a list of measured and predicted phases of these elements, in the same method. Most of those were relaxed by a learned potential and then loosely by DFT, which in a few left the potential's cell as it was.", "In our tests the cohesive energies of 22 transition metals missed by 0.4 eV per atom on average, and a compound carries its elements' errors in proportion.", "The states at the Fermi level are averaged over about 0.1 eV.", "A label such as Sn1 counts that element's sites, in the structure's order.", "Our list of phases has no other structure of this formula, so none was compared.", "r²SCAN puts grey tin, the reference for Sn, about 0.1 eV per atom too far below white tin, the metal (against the real difference in Mehl et al., arXiv:2010.07168). So a metal's formation energy can be about 0.1 eV too high for each Sn atom, as our fit to measured intermetallics also finds, with a wide scatter. That changes its energy above the hull only where elemental Sn is a competing phase.", "r²SCAN can give a metal moments that are too large, or that the real one lacks, and can choose the wrong order.", "r²SCAN's large moments on Mn made several metals' volumes over 5% too large in our tests."], "caution": "Some of these results are doubtful; see the notes after them.", "values": {"formation_energy_eV_per_atom": 0.073, "energy_above_hull_meV_per_atom": 146, "cohesive_energy_eV_per_atom": 3.04, "band_gap_eV": 0.0, "states_at_fermi_level_per_eV_per_atom": 0.43, "unenhanced_sommerfeld_coefficient_mJ_per_K2_per_mol_of_atoms": 1.02, "density_g_per_cm3": 6.76, "volume_Å3_per_atom": 21.35, "magnetic_order": "antiferromagnetic", "kind_of_order_is_decided_in_this_method": true, "net_moment_μB_per_formula_unit": 0.0, "formation_energy_with_spin_orbit_eV_per_atom": 0.074, "band_gap_with_spin_orbit_eV": 0.0, "states_at_fermi_level_with_spin_orbit_per_eV_per_atom": 0.44, "dimensions_of_bonding": 3, "is_polar": false, "nearest_neighbours_Å": {"Mn–Mn": 2.58, "Mn–Sn": 2.61, "Mg–Sn": 3.23}, "neighbours": {"Mg": "8 Sn (4 at 3.23 and 4 at 3.43 Å) and 4 Mn at 3.39 Å [4 more Sn at 3.88 Å]", "Mn": "3 Mn (2 at 2.58 and 1 at 3.06 Å), 6 Sn at 2.61 to 2.96 Å and 1 Mg at 3.39 Å", "Sn1": "4 Mn at 2.68 Å, 4 Sn at 3.39 Å and 2 Mg at 3.43 Å", "Sn2": "4 Mn (1 at 2.61, 2 at 2.75 and 1 at 2.96 Å), 1 Mg at 3.23 Å and 3 Sn (1 at 3.38 and 2 at 3.39 Å)"}, "lowest_mixture_of_other_formulas": [{"formula": "Mn3Sn2", "space_group": "Pnma", "share_of_atoms": 0.455, "formation_energy_eV_per_atom": -0.062, "structure_is_from": "the Materials Project"}, {"formula": "MgMnSn", "space_group": "P4/nmm", "share_of_atoms": 0.273, "formation_energy_eV_per_atom": -0.166, "structure_is_by_analogy": true}, {"formula": "Sn", "share_of_atoms": 0.273}], "energy_above_that_mixture_meV_per_atom": 146}, "structure": {"cell": {"a": 6.854, "c": 9.998}, "sites": [["Mg", "2a", 0, 0, 0], ["Mn", "8i", 0.1577, 0.1577, 0.4295], ["Sn", "4c", 0, 0.5, 0], ["Sn", "8i", 0.1743, 0.1743, 0.725]], "relaxed_in": "r²SCAN", "before_relaxation": {"source": "a calculated one from the Open Quantum Materials Database", "space_group": "I-42m", "cell": {"a": 6.771, "c": 9.745}, "sites": [["Mg", "2a", 0, 0, 0], ["Mn", "8i", 0.16, 0.16, 0.4371], ["Sn", "4c", 0, 0.5, 0], ["Sn", "8i", 0.171, 0.171, 0.7251]]}}, "notes_on_the_results": {"notes": ["The formation energy is relative to hcp Mg, antiferromagnetic δ-Mn (lower in r²SCAN than its usual form) and grey Sn.", "In its magnetic order, a distortion strains the crystal by up to 0.8% and shifts atoms by up to 0.03 Å, which is averaged out in the structure that is given."]}, "run_times": {"relaxation_and_ground_state": ["The learned potential PET-OMat, first guess at the structure, which DFT may not use (11 atoms): 10 s on 4 vCPUs (AMD EPYC).", "r²SCAN single point, 3 runs (11 atoms, spin-polarised): from 32 s (75 k-points) to 56 s (6×6×6 k-mesh, light settings) on 4 vCPUs (Intel Xeon), summing to 2.4 min.", "r²SCAN single point, 12 runs (spin-polarised): from 10 s (22 atoms, 100 k-points, light settings) to 41 s (22 atoms, 192 k-points) on 16 vCPUs, summing to 3.6 min.", "r²SCAN relaxation, 3 runs (spin-polarised): from 40 s (22 atoms, 108 k-points, 6 steps) to 75 s (11 atoms, 200 k-points, 14 steps) on 16 vCPUs, summing to 2.8 min.", "r²SCAN single point with band energies (22 atoms, 192 k-points, bands at 109 k-points, spin-polarised): 2.5 min on 16 vCPUs (AMD EPYC).", "r²SCAN single point with density of states (22 atoms, 45 k-points, 360-point k-mesh for the density of states, spin-polarised): 57 s on 16 vCPUs (AMD EPYC).", "r²SCAN+SOC single point with density of states (22 atoms, 45 k-points, 360-point k-mesh for the density of states): 2.1 min on 16 vCPUs (AMD EPYC).", "Together these used 3.4 vCPU-hours."]}}